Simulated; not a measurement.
{"formula": "VNi5Pt2", "space_group": "Pbam", "property": "relaxed structure and formation energy", "method": {"name": "r²SCAN", "program": "dft", "known_error": "On magnetic metals in our tests, it missed measured formation enthalpies by 0.08 eV per atom and volumes by 2% on average. Its competing phases and elements may have used any of our builds. Put on one zero, their energies agreed within 0.13 meV per atom in nine of ten, but about one magnetic run in fifty ended in another state."}, "notes": ["A learned potential took the relaxation's first steps, and DFT finished it. No distortion of lower symmetry was looked for, except any that an order of spins or orbitals brings, so the crystal may be unstable against one.", "The values with spin–orbit coupling rest on a further run, with no atom moved and the spins started along c. All the others leave it out.", "The hull is built from a list of measured and predicted phases of these elements, in the same method. Most of those were relaxed by a learned potential and then loosely by DFT, which in a few left the potential's cell as it was.", "In our tests the cohesive energies of 22 transition metals missed by 0.4 eV per atom on average, and a compound carries its elements' errors in proportion.", "The states at the Fermi level are averaged over about 0.1 eV.", "A label such as Ni1 counts that element's sites, in the structure's order.", "The formation energy is relative to bcc V, ferromagnetic fcc Ni and fcc Pt.", "Our list of phases has no other structure of this formula, so none was compared.", "r²SCAN can give a metal moments that are too large, or that the real one lacks, and can choose the wrong order."], "values": {"formation_energy_eV_per_atom": -0.222, "energy_above_hull_meV_per_atom": 27, "cohesive_energy_eV_per_atom": 5.13, "band_gap_eV": 0.0, "states_at_fermi_level_per_eV_per_atom": 1.21, "unenhanced_sommerfeld_coefficient_mJ_per_K2_per_mol_of_atoms": 2.86, "density_g_per_cm3": 12.67, "volume_Å3_per_atom": 12.03, "magnetic_order": "ferrimagnetic", "kind_of_order_is_decided_in_this_method": true, "net_moment_μB_per_formula_unit": 2.3, "formation_energy_with_spin_orbit_eV_per_atom": -0.222, "band_gap_with_spin_orbit_eV": 0.0, "states_at_fermi_level_with_spin_orbit_per_eV_per_atom": 1.21, "dimensions_of_bonding": 3, "is_polar": false, "nearest_neighbours_Å": {"V–Ni": 2.53, "Ni–Ni": 2.54, "Ni–Pt": 2.56}, "neighbours": {"V": "8 Ni (2 at 2.53, 2 at 2.57 and 4 at 2.58 Å) and 4 Pt at 2.57 Å [cuboctahedron]", "Ni1": "4 Pt at 2.57 Å, 6 Ni (4 at 2.57 and 2 at 2.62 Å) and 2 V at 2.57 Å [cuboctahedron]", "Ni2": "1 V at 2.53 Å, 7 Ni at 2.54 to 2.62 Å and 4 Pt (2 at 2.56 and 2 at 2.59 Å) [cuboctahedron]", "Ni3": "6 Ni (2 at 2.54, 2 at 2.57 and 2 at 2.59 Å), 4 Pt at 2.56 to 2.59 Å and 2 V at 2.58 Å [cuboctahedron]", "Pt": "10 Ni at 2.56 to 2.59 Å and 2 V at 2.57 Å [cuboctahedron]"}, "shortest_distances_of_other_pairs_Å": {"Pt–Pt": 3.63, "V–V": 3.63}, "lowest_mixture_of_other_formulas": [{"formula": "VNiPt2", "space_group": "Pmmn", "share_of_atoms": 0.5, "formation_energy_eV_per_atom": -0.498, "structure_is_from": "Alexandria"}, {"formula": "Ni", "share_of_atoms": 0.5}], "energy_above_that_mixture_meV_per_atom": 27}, "structure": {"cell": {"a": 5.144, "b": 10.3, "c": 3.634}, "sites": [["V", "2a", 0, 0, 0], ["Ni", "2c", 0, 0.5, 0], ["Ni", "4g", 0.0027, 0.2453, 0], ["Ni", "4h", 0.2477, 0.6256, 0.5], ["Pt", "4h", 0.2498, 0.3758, 0.5]], "relaxed_in": "r²SCAN", "before_relaxation": {"source": "a calculated one from the Alexandria database", "space_group": "Pbam", "cell": {"a": 5.203, "b": 10.387, "c": 3.651}, "sites": [["V", "2a", 0, 0, 0], ["Ni", "2c", 0, 0.5, 0], ["Ni", "4g", 0.0026, 0.2446, 0], ["Ni", "4h", 0.2499, 0.6254, 0.5], ["Pt", "4h", 0.2483, 0.3761, 0.5]]}}, "notes_on_the_results": {"notes": ["The relaxed crystal is itself among the listed phases, one from Alexandria."]}, "run_times": {"relaxation_and_ground_state": ["The learned potential PET-OMat, first guess at the structure, which DFT may not use (16 atoms): 10 s on 4 vCPUs (AMD EPYC).", "r²SCAN single point (16 atoms, 60 k-points, spin-polarised): 2.5 min on 4 vCPUs (Intel Xeon).", "r²SCAN single point, 8 runs (spin-polarised, light settings): from 33 s to 13 min (both of those: 16 atoms, 180 k-points) on 16 vCPUs, summing to 34 min.", "r²SCAN relaxation (16 atoms, 210 k-points, spin-polarised, 5 steps): 40 s on 16 vCPUs (Intel Xeon).", "r²SCAN single point (16 atoms, 180 k-points, light settings): 22 s on 4 vCPUs (Intel Xeon).", "r²SCAN single point, 53 runs (spin-polarised): from 10 s (16 atoms, 180 k-points, light settings) to 2.0 min (32 atoms, 96 k-points, light settings) on 16 vCPUs, summing to 35 min.", "r²SCAN single point with band energies (16 atoms, 448 k-points, bands at 228 k-points, spin-polarised): 2.0 min on 16 vCPUs (Intel Xeon).", "r²SCAN single point with density of states (16 atoms, 96 k-points, 768-point k-mesh for the density of states, spin-polarised): 26 s on 16 vCPUs (AMD EPYC).", "r²SCAN+SOC single point with density of states (16 atoms, 96 k-points, 768-point k-mesh for the density of states): 4.2 min on 16 vCPUs (Intel Xeon).", "Together these used 21 vCPU-hours."]}}